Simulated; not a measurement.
{"material": "amorphous SiO₂/largely crystalline HfO₂ with an oxide layer of 50% Nb and 50% Tb", "family": "dipole layers between amorphous silica and largely crystalline hafnia", "design": {"dopant": "Nb", "codopant": "Tb", "share": 50}, "added_cations_1e14_per_cm2": {"Nb": 3.63, "Tb": 3.63}, "method": "Learned potentials made this structure. NEP89 quenched the two films, and PET-MAD relaxed them, and then, with every mass set to 25 u, melted the middle of the stack at 5000 K, held it at 3200 K for 4.5 ps, cooled it to 1400 K in 9 ps and then to 100 K, and relaxed it. r²SCAN in our DFT code at 500 eV (PAW, Γ point, dipole correction) then relaxed it for up to 12 steps, towards 0.12 eV/Å. Atoms tagged 0 stayed where the potentials put them, and those tagged 2 moved as one body. The undoped stacks' and crystalline oxides' values were calculated beforehand in our DFT code, with the same PAW files. A threshold shift is the vacuum step of a blank, which is the same stack with a layer of HfO₂, less this stack's. The learned potential is poor for open 4f shells, so it melted Y in place of Tb, and only the DFT relaxation tells the two apart. There Tb is trivalent, with its 4f electrons held in the core, so their levels are left out of the gap.", "check_against_measurements": "This method missed its check: for six elements, differences between mean shifts were 0.32 V off, where 0.25 was allowed and predicting no change gives 0.44. That supports a large change's direction, and not its size. The other quantities are unchecked. No measured shift was compared for Nb. No measured shift was compared for Tb.", "limits": "There is no silicon channel, gate metal or fixed charge, and the layer was put at the interface by hand. The potentials have no explicit long-range electrostatics. PET-MAD's energies favour large dipoles more than r²SCAN's do, so it probably exaggerates differences between layers. The slab's free faces can set its gap. The melt's height is fixed by an assumed volume for each oxide, which the added thickness mostly repeats.", "note": "This is one small glass. Its step scatters from glass to glass by 0.6 to 1.2 V, depending on the layer, so only the mean of many is a prediction. A state's shares are as our DFT code divides it among the atoms, and another division would give other shares.", "caution": "Some of these results are doubtful; see the notes after them.", "zero_of_the_shifts": "The blank only adds HfO₂ to HfO₂, which should shift nothing, yet its vacuum step lies 0.26 ± 0.05 V from that of the stack with no layer, for an unknown cause. So the zero of these shifts is unsure by about that much, and those from the blank were mostly more negative than the measured ones. This layer's mean shift is negative from the blank and positive from the stack with no layer, so the calculation doesn't show which way it moves a threshold.", "threshold_shift_of_all_cells_V": {"mean": -0.138, "standard_error": 0.072, "cells": 128, "mean_from_the_stack_with_no_layer": 0.127}, "r2SCAN": {"vacuum_step_hafnia_less_silica_eV": -0.821, "slab_gap_eV": 3.323, "highest_filled_state_shares": {"Si": 0.03, "O": 0.94, "Hf": 0.01, "Nb": 0.01, "Tb": 0.01}, "lowest_empty_state_shares": {"Si": 0.0, "O": 0.31, "Hf": 0.04, "Nb": 0.64, "Tb": 0.0}, "threshold_shift_V": -1.012, "largest_force_left_eV_per_angstrom": 0.114, "dopants": {"Nb": {"effective_coordination_number": 5.0, "oxygen_bond_angstrom": 1.942, "share_of_its_oxygens_on_Si": 0.2, "share_of_its_oxygens_on_Hf": 0.65}, "Tb": {"effective_coordination_number": 4.6, "oxygen_bond_angstrom": 2.233, "share_of_its_oxygens_on_Si": 0.62, "share_of_its_oxygens_on_Hf": 0.25}}, "Si_O_Si_bridges": 42, "oxygens_on_one_Si": 12, "O_O_bonds": 0}, "structure_from_the_learned_potentials": {"cell_angstrom": [10.5, 10.5, 30.0], "elements": "Si O O O O Si O Si O O O O O O O O Si O O O O Si Si O Si Si Si Si O O O O O O O O O Si O O O Si Si O O O Si O Si Si Si Si O O Si O O O O O O O Si Si O O Si Si O Si O O Hf O O O Hf O O Hf O Hf Hf Hf O O O Hf Hf Hf O O O O O O O O O O O Hf O Hf Hf O O O Hf Hf O Hf O Hf O O O O O Hf Hf O O O O O Hf O O O O Hf Hf O Hf O O O O O O O Hf Hf Nb Nb O O O O Tb O O Tb O O O Tb O Tb O O Nb O O O Nb O", "tags": "111110011001101000000000011101110111111111001001100110110110101100000001212111111121211212121212122122221121111111212222212221112212211122221222111111111111111111111111", "positions_angstrom": [[0.062, 9.208, 10.991], [5.402, 3.013, 15.118], [9.656, 1.58, 11.746], [0.779, 7.822, 11.206], [4.172, 0.496, 10.512], [8.188, 0.898, 6.998], [1.486, 5.811, 5.349], [4.319, 2.185, 10.909], [3.021, 3.168, 10.687], [5.612, 6.841, 7.345], [10.018, 4.666, 8.608], [8.25, 3.277, 10.222], [9.171, 7.327, 13.168], [2.063, 1.444, 7.969], [9.012, 9.161, 10.408], [3.98, 1.221, 6.02], [5.26, 0.381, 6.591], [0.76, 6.857, 7.664], [5.217, 0.581, 8.191], [10.128, 4.132, 6.102], [8.543, 2.496, 7.324], [6.962, 6.324, 8.144], [1.515, 7.2, 6.258], [6.756, 0.891, 6.186], [4.861, 9.972, 9.3], [3.017, 5.186, 13.673], [9.743, 2.636, 10.53], [7.298, 10.488, 14.683], [9.312, 0.175, 6.024], [5.595, 2.778, 10.082], [7.076, 5.245, 14.1], [4.53, 5.569, 13.277], [3.102, 7.544, 6.472], [1.853, 1.072, 12.49], [6.099, 4.448, 19.036], [7.779, 9.109, 17.323], [6.277, 9.415, 9.936], [9.421, 1.855, 15.383], [1.116, 10.24, 10.22], [10.37, 1.813, 9.26], [6.561, 5.293, 9.377], [4.206, 2.563, 14.159], [1.259, 4.335, 6.062], [4.125, 8.691, 8.606], [1.77, 5.479, 9.855], [7.865, 5.227, 7.278], [2.407, 1.551, 6.338], [2.088, 5.183, 12.319], [1.852, 4.309, 10.974], [0.943, 5.465, 8.485], [9.067, 4.085, 7.357], [7.794, 9.168, 9.326], [8.56, 9.448, 14.863], [0.387, 9.993, 7.888], [0.281, 0.943, 12.76], [9.273, 3.364, 15.837], [1.448, 0.438, 5.643], [10.457, 9.815, 12.549], [4.437, 7.805, 16.351], [7.754, 7.709, 8.577], [0.37, 3.682, 11.05], [8.077, 10.421, 8.343], [6.106, 5.554, 12.899], [6.747, 3.952, 10.313], [0.643, 8.482, 5.705], [5.111, 9.277, 6.266], [0.287, 9.986, 6.265], [4.492, 8.036, 7.15], [2.027, 2.975, 5.605], [0.948, 0.635, 8.889], [1.867, 4.512, 7.565], [6.391, 4.429, 11.788], [8.392, 9.686, 23.113], [3.013, 3.651, 14.175], [4.511, 9.679, 24.599], [8.719, 2.723, 20.948], [9.973, 0.945, 20.533], [5.897, 9.606, 20.823], [8.498, 0.911, 19.13], [2.022, 9.806, 19.1], [5.852, 8.046, 18.769], [4.617, 7.949, 20.5], [0.557, 0.924, 24.21], [9.742, 9.345, 16.66], [7.277, 0.937, 22.83], [8.653, 6.018, 21.009], [8.384, 7.844, 19.352], [5.808, 0.932, 24.223], [7.323, 6.082, 19.336], [3.149, 6.17, 23.119], [3.364, 9.8, 20.873], [1.702, 9.672, 24.637], [5.895, 2.566, 20.657], [4.511, 6.173, 24.6], [3.375, 6.063, 20.909], [1.704, 6.169, 24.637], [0.71, 9.729, 20.744], [6.956, 6.185, 24.651], [1.706, 2.67, 24.636], [3.374, 4.227, 19.004], [4.561, 4.429, 22.635], [0.559, 7.922, 24.214], [4.557, 0.927, 22.638], [0.558, 4.422, 24.213], [2.207, 5.98, 19.068], [5.92, 0.612, 18.797], [4.514, 2.681, 24.592], [8.591, 4.408, 18.982], [7.324, 2.687, 19.189], [10.016, 8.069, 20.456], [2.051, 6.604, 17.207], [4.748, 0.854, 20.472], [6.729, 7.647, 14.952], [9.958, 4.446, 20.484], [9.804, 0.936, 22.626], [3.369, 2.644, 20.988], [9.808, 7.931, 22.63], [4.561, 7.922, 22.641], [9.761, 9.686, 24.584], [5.808, 4.432, 24.225], [8.394, 6.185, 23.119], [0.934, 4.185, 18.952], [7.279, 7.934, 22.833], [6.957, 2.683, 24.645], [6.954, 9.683, 24.642], [8.672, 9.739, 20.998], [4.778, 4.413, 20.519], [5.86, 6.271, 20.725], [2.03, 0.922, 22.822], [9.763, 6.18, 24.592], [0.903, 1.165, 18.996], [8.392, 2.686, 23.114], [3.147, 9.673, 23.12], [2.664, 8.764, 14.128], [7.337, 9.672, 19.36], [0.586, 6.343, 20.222], [9.806, 4.434, 22.629], [2.035, 7.92, 22.829], [7.279, 4.439, 22.834], [2.031, 4.421, 22.824], [0.172, 8.875, 18.483], [9.765, 2.682, 24.586], [5.81, 7.929, 24.228], [3.147, 2.674, 23.115], [2.03, 2.683, 19.527], [6.258, 7.92, 16.768], [6.412, 7.057, 12.266], [10.487, 1.551, 14.204], [6.07, 10.242, 15.726], [3.37, 1.165, 18.862], [3.49, 10.406, 13.065], [6.808, 9.93, 13.194], [3.723, 1.155, 14.813], [0.838, 7.528, 13.346], [2.272, 6.259, 14.578], [0.495, 8.239, 15.55], [6.762, 2.552, 17.314], [7.281, 4.145, 15.885], [2.985, 7.938, 19.254], [5.063, 1.326, 16.794], [0.751, 2.701, 20.939], [9.85, 0.768, 16.525], [2.488, 8.018, 16.011], [2.426, 9.545, 17.072], [4.556, 2.082, 12.553], [7.9, 1.483, 14.77], [7.565, 8.089, 13.373], [7.015, 6.233, 17.18]]}, "structure_after_r2SCAN": {"cell_angstrom": [10.5, 10.5, 30.0], "elements": "Si O O O O Si O Si O O O O O O O O Si O O O O Si Si O Si Si Si Si O O O O O O O O O Si O O O Si Si O O O Si O Si Si Si Si O O Si O O O O O O O Si Si O O Si Si O Si O O Hf O O O Hf O O Hf O Hf Hf Hf O O O Hf Hf Hf O O O O O O O O O O O Hf O Hf Hf O O O Hf Hf O Hf O Hf O O O O O Hf Hf O O O O O Hf O O O O Hf Hf O Hf O O O O O O O Hf Hf Nb Nb O O O O Tb O O Tb O O O Tb O Tb O O Nb O O O Nb O", "tags": "111110011001101000000000011101110111111111001001100110110110101100000001212111111121211212121212122122221121111111212222212221112212211122221222111111111111111111111111", "positions_angstrom": [[0.059, 9.18, 10.98], [5.359, 2.942, 15.151], [9.667, 1.552, 11.771], [0.766, 7.784, 11.189], [4.166, 0.484, 10.498], [8.188, 0.898, 6.998], [1.486, 5.811, 5.349], [4.32, 2.159, 10.927], [3.012, 3.136, 10.71], [5.612, 6.841, 7.345], [10.018, 4.666, 8.608], [8.252, 3.238, 10.214], [9.114, 7.248, 13.214], [2.063, 1.444, 7.969], [9.016, 9.155, 10.39], [3.98, 1.221, 6.02], [5.26, 0.381, 6.591], [0.76, 6.857, 7.664], [5.217, 0.581, 8.191], [10.128, 4.132, 6.102], [8.543, 2.496, 7.324], [6.962, 6.324, 8.144], [1.515, 7.2, 6.258], [6.756, 0.891, 6.186], [4.861, 9.972, 9.3], [2.998, 5.095, 13.69], [9.739, 2.601, 10.551], [7.185, 10.368, 14.771], [9.312, 0.175, 6.024], [5.583, 2.772, 10.093], [7.063, 5.169, 14.156], [4.519, 5.435, 13.285], [3.102, 7.544, 6.472], [1.836, 1.001, 12.536], [5.905, 4.241, 19.132], [7.661, 8.92, 17.389], [6.279, 9.414, 9.93], [9.36, 1.698, 15.436], [1.107, 10.226, 10.216], [10.365, 1.8, 9.266], [6.58, 5.284, 9.386], [4.19, 2.488, 14.164], [1.259, 4.335, 6.062], [4.125, 8.691, 8.606], [1.771, 5.453, 9.857], [7.865, 5.227, 7.278], [2.407, 1.551, 6.338], [2.076, 5.148, 12.331], [1.844, 4.28, 10.976], [0.943, 5.465, 8.485], [9.067, 4.085, 7.357], [7.795, 9.169, 9.323], [8.452, 9.321, 14.919], [0.387, 9.993, 7.888], [0.262, 0.87, 12.793], [9.238, 3.211, 15.884], [1.448, 0.438, 5.643], [10.429, 9.756, 12.543], [4.302, 7.695, 16.366], [7.754, 7.709, 8.577], [0.361, 3.661, 11.051], [8.077, 10.421, 8.343], [6.104, 5.457, 12.938], [6.755, 3.93, 10.315], [0.643, 8.482, 5.705], [5.111, 9.277, 6.266], [0.287, 9.986, 6.265], [4.492, 8.036, 7.15], [2.027, 2.975, 5.605], [0.948, 0.635, 8.889], [1.867, 4.512, 7.565], [6.447, 4.372, 11.808], [8.161, 9.497, 23.185], [2.976, 3.556, 14.177], [4.28, 9.49, 24.671], [8.491, 2.533, 21.012], [9.778, 0.752, 20.611], [5.686, 9.441, 20.876], [8.339, 0.72, 19.187], [1.826, 9.619, 19.191], [5.633, 7.933, 18.807], [4.419, 7.78, 20.566], [0.326, 0.735, 24.282], [9.626, 9.17, 16.722], [7.046, 0.748, 22.902], [8.433, 5.815, 21.081], [8.152, 7.657, 19.448], [5.578, 0.743, 24.296], [7.131, 5.874, 19.407], [2.918, 5.981, 23.191], [3.149, 9.636, 20.939], [1.471, 9.483, 24.71], [5.669, 2.395, 20.77], [4.28, 5.984, 24.673], [3.149, 5.869, 20.978], [1.472, 5.98, 24.71], [0.498, 9.526, 20.828], [6.725, 5.996, 24.724], [1.475, 2.482, 24.709], [3.176, 4.044, 19.071], [4.33, 4.24, 22.708], [0.328, 7.733, 24.286], [4.326, 0.738, 22.71], [0.327, 4.233, 24.285], [1.999, 5.792, 19.142], [5.781, 0.533, 18.896], [4.283, 2.492, 24.665], [8.401, 4.215, 19.038], [7.112, 2.476, 19.289], [9.797, 7.877, 20.531], [1.921, 6.43, 17.268], [4.544, 0.686, 20.552], [6.654, 7.509, 15.049], [9.747, 4.257, 20.546], [9.573, 0.747, 22.698], [3.135, 2.468, 21.062], [9.578, 7.742, 22.703], [4.33, 7.732, 22.713], [9.53, 9.496, 24.656], [5.577, 4.243, 24.298], [8.163, 5.996, 23.191], [0.731, 4.0, 19.027], [7.048, 7.744, 22.905], [6.726, 2.494, 24.718], [6.723, 9.494, 24.715], [8.454, 9.557, 21.066], [4.562, 4.239, 20.596], [5.639, 6.107, 20.763], [1.799, 0.733, 22.894], [9.532, 5.991, 24.664], [0.715, 0.963, 19.094], [8.161, 2.497, 23.187], [2.916, 9.484, 23.192], [2.53, 8.696, 14.195], [7.149, 9.504, 19.42], [0.366, 6.155, 20.278], [9.575, 4.245, 22.702], [1.804, 7.732, 22.901], [7.048, 4.25, 22.907], [1.8, 4.232, 22.896], [-0.028, 8.676, 18.562], [9.534, 2.493, 24.658], [5.579, 7.74, 24.3], [2.916, 2.484, 23.187], [1.827, 2.497, 19.6], [6.112, 7.763, 16.842], [6.37, 6.972, 12.327], [10.431, 1.402, 14.257], [5.989, 10.142, 15.851], [3.185, 1.007, 18.935], [3.456, 10.279, 13.118], [6.642, 9.803, 13.309], [3.709, 1.075, 14.815], [0.796, 7.417, 13.345], [2.271, 6.161, 14.618], [0.365, 8.048, 15.597], [6.665, 2.416, 17.368], [7.249, 4.028, 15.97], [2.784, 7.75, 19.346], [4.941, 1.24, 16.858], [0.529, 2.518, 21.012], [9.759, 0.592, 16.572], [2.337, 7.857, 16.088], [2.24, 9.371, 17.164], [4.559, 2.04, 12.564], [7.834, 1.346, 14.823], [7.504, 7.982, 13.472], [6.844, 6.06, 17.27]]}, "notes_on_the_results": {"known_limit": "Where our DFT code holds a lanthanide's 4f shell in the core, it uses pslibrary's PAW files with an added f projector. That projector was set by agreement with VASP, so a repeat in VASP isn't wholly independent. "}, "run_times": ["melt and quench of 2 cells with the learned potential PET-MAD, 64 runs (168 atoms): 2,110 to 5,756 s each on 4 vCPUs (AMD EPYC, Intel Xeon).", "r²SCAN relaxation in our DFT code, 128 runs (168 atoms): 141 to 1,227 s each on 16 vCPUs (AMD EPYC, Intel Xeon).", "HSE06 single point in our DFT code, 4 runs (168 atoms): 643 to 1,823 s each on 16 vCPUs (AMD EPYC, Intel Xeon)."]}